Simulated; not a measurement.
{"formula": "RhAs2", "space_group": "P2_1/c", "property": "spin–orbit splittings at the band edges", "method": {"name": "r²SCAN with spin–orbit coupling", "program": "our DFT code", "known_error": "In our tests on 11 semiconductors with no atom heavier than tellurium, r²SCAN's split-off energies were typically 5% under the measured ones (in Carrier and Wei, arXiv:cond-mat/0403409), while its gaps are usually too narrow, and its spin splittings have had only one test against measurement (Sakano et al., arXiv:1205.3005)."}, "notes": ["The bands, and so the gap, were made self-consistent with spin–orbit coupling, with no atom moved.", "The crystal has an inversion, which with time reversal keeps every level twofold, so no band's spins are split.", "Coordinates of k are in the reciprocal axes of the conventional cell."], "caution": "The crystal's structure or ground state is in some doubt; see the notes after the results.", "structure": {"cell": {"a": 6.092, "b": 6.105, "c": 6.178, "beta": 114.18}, "sites": [["Rh", "4e", 0.2277, 0.0009, 0.2114], ["As", "4e", 0.1615, 0.1291, 0.8182], ["As", "4e", 0.3434, 0.6274, 0.1311]], "relaxed_in": "r²SCAN", "starting_structure": "a calculated one from the Materials Project"}, "values": {"r²SCAN_gap_without_the_coupling_eV": 0.43, "r²SCAN_gap_with_the_coupling_eV": 0.39, "valence_top_at": "zone-boundary point k = (0.5, 0, 0)", "conduction_bottom_at": "zone-boundary point k = (0.5, 0.5, −0.5)", "valence_spin_splitting_meV": 0, "valence_spin_splitting_coefficient_α_eV_Å": 0, "conduction_spin_splitting_meV": 0, "conduction_spin_splitting_coefficient_α_eV_Å": 0}, "measured": ["Measured: optical gap 1.15 eV (300 K, direct).", "Measured: optical gap 1.15 eV (powder, 298 K, diffuse reflectance)."], "ground_state": {"method": "r²SCAN", "program": "our DFT code", "energy_above_hull_meV_per_atom": 0, "magnetic_order": "none"}, "notes_on_the_results": {"notes": ["Without the coupling, neither edge is a threefold level that lies clear of the other bands, so no split-off energy is given.", "The remaining notes are on the crystal's structure and ground state.", "An estimate puts this formula's other structure higher. It rests on a stored DFT result in ABINIT's r²SCAN, shifted by a fit to the scale of our DFT code's r²SCAN. Only the shift depends on a structure that a learned potential relaxed.", "In r²SCAN, a gap as narrow as this crystal's is often half the real one, or less."]}, "run_times": {"this_property": ["Our DFT code, r²SCAN+SOC single point with band energies (12 atoms, 72 k-points, with a search for the band edges over many further k-points): 12 min on 16 vCPUs (Intel Xeon)."]}}